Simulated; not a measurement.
{"formula": "LaRu2As2", "space_group": "P4/nmm", "property": "optical response and colour of a metal", "method": {"name": "r²SCAN", "program": "dft", "known_error": "In our tests on 21 metals, its reflectance near 633 nm missed the measured one by 4 percentage points in the median, but by 19 to 28 in copper, TiN and AuAl₂, and in an earlier test by 38 in VN."}, "notes": ["The spectrum is that of independent particles, without local fields or spin–orbit coupling. The free electrons' damping isn't calculated, but taken as 0.1 eV. The transitions between bands are smeared by 0.1 eV, and their lifetimes, which would smooth peaks and dips, are left out.", "A reflectance is a flat surface's at normal incidence, and the colour is that of its mirror reflection in daylight. They and ε are means over polarisations. The film is free-standing and has that mean ε, and the sunlight is AM1.5G. The sphere is far smaller than the wavelength, and a value for a range is a mean over photon energy.", "r²SCAN misplaces the f levels of La, so the transitions from or to them are unreliable.", "The lowest plasmon is taken as the first energy at which ε₁ rises through zero with an ε₂ under 2, or under 5 if that zero is sharp. The strongest peak of energy loss can lie far higher. Over 8 eV ε₁ often grazes zero, so the plasmon can be many eV wide, and another zero could have counted. Its energy hasn't been tested against measurement."], "values": {"unscreened_plasma_energy_of_free_electrons_eV": 3.78, "least_unscreened_plasma_energy_over_polarisations_eV": 2.45, "polarisation_of_plasmon_and_onset": "across c", "lowest_plasmon_eV": 16.66, "interband_onset_eV": null, "reflectance_percent": {"450 nm": 39, "550 nm": 50, "633 nm": 51, "650 nm": 51}, "permittivity_at_633_nm": {"ε1": 2.1, "ε2": 19}, "interband_ε2": {"0.5 eV": 42, "0.75 eV": 33, "1 eV": 30, "1.25 eV": 21, "1.5 eV": 20, "2 eV": 18, "3 eV": 11, "5 eV": 10}, "colour_CIELAB": {"L*": 75, "a*": -1, "b*": 10, "C*": 10}, "sunlight_absorbed_by_an_opaque_piece_percent": 47, "daylight_through_a_10_nm_film_percent": 29, "width_of_hyperbolic_range_eV": 0.0, "absorption_of_a_small_sphere_in_water_um2_per_um3": {"400 to 700 nm": 17, "700 to 1350 nm": 6.4}, "mean_interband_ε2_from_800_to_2500_nm": 27}, "structure": {"origin_choice": 2, "cell": {"a": 4.35, "c": 9.749}, "sites": [["La", "2c", 0.25, 0.25, 0.2573], ["Ru", "2a", 0.75, 0.25, 0], ["Ru", "2c", 0.25, 0.25, 0.619], ["As", "2b", 0.75, 0.25, 0.5], ["As", "2c", 0.25, 0.25, 0.8734]], "relaxed_in": "r²SCAN", "starting_structure": "a calculated one from the Alexandria database"}, "ground_state": {"method": "r²SCAN", "program": "dft", "energy_above_hull_meV_per_atom": 65, "magnetic_order": "none"}, "notes_on_the_results": {"notes": ["The free electrons' plasma energy is 3.78 eV (4.3 across c and 2.4 along c). The plasmon is given for light polarised across c, where the crystal conducts best. That polarisation's ε₁ first rises through zero at 1.12 eV, but with an ε₂ of 18 that is too damped to count as a plasmon. The lowest zero that is sharp, or has little loss, is the plasmon at 16.66 eV.", "Up to 8 eV, the mean ε₂ of the transitions between bands has a local peak of 11 at 4.3 eV. For light polarised across c, the ε₂ of the transitions between bands is already over 1 at 0.3 eV, the lowest energy that is looked at, so no onset is given. A clear window, in which it stays under 1 just above the plasmon, is looked for only where the plasmon lies under 5 eV.", "Between 0.5 and 5 eV, a small sphere of it in water absorbs with its most prominent peak at 3.56 eV, where its cross-section for each volume is 30 μm² per μm³ and ε is 1.3 + 9.7i for the polarisation that absorbs most. By 5 eV that cross-section has risen further, to 43. The sphere's plasmon needs ε₁ near −3.5 and a small ε₂.", "From 0.49 eV to 0.96 eV, ε₁ is negative for one polarisation and positive for another, and that is the widest of several such stretches. But to count as hyperbolic it has to be larger in size than ε₂ in both, and no such range is 0.05 eV wide. Within that stretch it comes nearest at 0.72 eV, where ε is −20 + 30i across c and 24 + 46i along c.", "The remaining notes are on the crystal's structure and ground state.", "Another structure of this formula, one from the Materials Project in space group I4/mmm, lies 57 meV per atom below the crystal."]}, "run_times": {"this_property": ["r²SCAN single point with independent-particle optics (10 atoms, 294 k-points, 147-point k-mesh for the optics, 175 bands, k·p interpolation between the k-points): 2.2 min on 4 vCPUs (Intel Xeon)."]}}